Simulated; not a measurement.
{"formula": "TlPO4", "space_group": "Cmcm", "property": "spin–orbit splittings at the band edges", "method": {"name": "r²SCAN with spin–orbit coupling", "program": "dft", "known_error": "In our tests on 11 semiconductors with no atom heavier than tellurium, r²SCAN's split-off energies were typically 5% under the measured ones (in Carrier and Wei, arXiv:cond-mat/0403409), while its gaps are usually too narrow, and its spin splittings have had only one test against measurement (Sakano et al., arXiv:1205.3005)."}, "notes": ["The bands, and so the gap, were made self-consistent with spin–orbit coupling, with no atom moved.", "The crystal has an inversion, which with time reversal keeps every level twofold, so no band's spins are split.", "Coordinates of k are in the reciprocal axes of the conventional cell.", "The remaining notes are on the crystal's structure and ground state.", "The gap in r²SCAN is typically 20 to 30% too narrow, by our tests."], "values": {"r²SCAN_gap_without_the_coupling_eV": 1.43, "r²SCAN_gap_with_the_coupling_eV": 1.45, "valence_top_at": "zone-boundary point k = (0, 1, 0)", "conduction_bottom_at": "Γ", "valence_spin_splitting_meV": 0, "valence_spin_splitting_coefficient_α_eV_Å": 0, "conduction_spin_splitting_meV": 0, "conduction_spin_splitting_coefficient_α_eV_Å": 0}, "structure": {"cell": {"a": 5.441, "b": 8.097, "c": 7.151}, "sites": [["Tl", "4a", 0, 0, 0], ["P", "4c", 0, 0.3546, 0.25], ["O", "8f", 0, 0.2577, 0.0673], ["O", "8g", 0.2335, 0.467, 0.25]], "relaxed_in": "r²SCAN", "starting_structure": "a measured one from the Crystallography Open Database"}, "ground_state": {"method": "r²SCAN", "program": "dft", "energy_above_hull_meV_per_atom": 0, "magnetic_order": "none"}, "notes_on_the_results": {"notes": ["Without the coupling, neither edge is a threefold level that lies clear of the other bands, so no split-off energy is given."]}, "run_times": {"this_property": ["r²SCAN+SOC single point with band energies (12 atoms, 60 k-points, with a search for the band edges over many further k-points): 10 s on 16 vCPUs (AMD EPYC)."]}}